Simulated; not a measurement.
{"formula": "Zn2GaSbO6", "space_group": "R3", "property": "second-order optical susceptibility", "method": {"name": "r²SCAN perturbation theory to third order, for the electrons at low frequency with the ions held", "program": "The DFT code, with our own scripts for the figures over directions", "known_error": "In our tests on 17 crystals with gaps over 1.5 eV in r²SCAN, a main entry was typically 15% from the one measured with infrared light and at worst 3 times it, in NaNO₂, and small entries were far rougher."}, "notes": ["The response has local fields but no excitons, and keeps r²SCAN's own gap, which is about 2.3 eV on its k-mesh, though a mesh can miss the band edges.", "d is half of χ⁽²⁾, in Voigt's notation with x along a and z along c. Symmetry, and Kleinman's at low frequency, gives the entries that aren't listed, and all change sign in the inverted crystal.", "A powder's d is Kurtz and Perry's root mean square over orientations, which ignores phase matching. The largest d is a size, without its sign.", "Miller's ratio is the powder's d over the cube of the mean linear susceptibility.", "r²SCAN can make the gap of an oxide of Zn far too narrow and the electrons' response too large, as in our tests it made ZnO's d₃₃ three times what Zu et al. (arXiv:2304.14532) measured.", "The values leave out spin–orbit coupling.", "The remaining notes are on the crystal's structure and ground state.", "The gap of an oxide of Zn, Cd, In or tetravalent Sn in r²SCAN is often half the real one."], "values": {"powder_d_pm_per_V": 1.28, "largest_d_with_pump_and_harmonic_polarised_alike_pm_per_V": 1.85, "light_polarised_for_that_d": "at θ = 62° from z and φ = −13° from x", "d_pm_per_V": {"d31": 1.19, "d11": 0.64, "d22": 0.53, "d33": -0.19}, "refractive_indices_for_light_polarised": {"across c": 2.074, "along c": 2.042}, "miller_ratio_pm_per_V": 0.037}, "structure": {"cell": {"a": 5.153, "c": 13.606}, "sites": [["Zn", "3a", 0, 0, 0], ["Zn", "3a", 0, 0, 0.4988], ["Ga", "3a", 0, 0, 0.2207], ["Sb", "3a", 0, 0, 0.7173], ["O", "9b", 0.0441, 0.3502, 0.7903], ["O", "9b", 0.0438, 0.6926, 0.2902]], "relaxed_in": "r²SCAN", "starting_structure": "a calculated one from the Alexandria database"}, "ground_state": {"method": "r²SCAN", "program": "dft", "energy_above_hull_meV_per_atom": 42, "magnetic_order": "none"}, "run_times": {"this_property": ["r²SCAN DFPT Raman tensors and χ⁽²⁾ with their ground state (10 atoms, 5×5×5 k-mesh, further k-points of its own for the field's response): 2.4 min on 16 vCPUs (Intel Xeon)."]}}